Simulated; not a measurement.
{"material": "amorphous SiO₂/largely crystalline HfO₂ with an oxide layer of Pm, at 10.9×10¹⁴ cations/cm²", "family": "thinner and thicker dipole layers between amorphous silica and largely crystalline hafnia", "design": {"dopant": "Pm", "codopant": null, "share": 50, "cations": 12}, "added_cations_1e14_per_cm2": {"Pm": 10.88}, "method": "Learned potentials made this structure. NEP89 quenched the two films, and PET-MAD relaxed them, and then, with every mass set to 25 u, melted the middle of the stack at 5000 K, held it at 3200 K for 4.5 ps, cooled it to 1400 K in 9 ps and then to 100 K, and relaxed it. r²SCAN in our DFT code at 500 eV (PAW, Γ point, dipole correction) then relaxed it for up to 12 steps, towards 0.12 eV/Å. Atoms tagged 0 stayed where the potentials put them, and those tagged 2 moved as one body. The undoped stacks' and crystalline oxides' values were calculated beforehand in our DFT code, with the same PAW files. A threshold shift is the vacuum step of a blank, which is the same stack with a layer of HfO₂, less this stack's. The learned potential is poor for open 4f shells, so it melted La in place of Pm, and only the DFT relaxation tells the two apart. There Pm is trivalent, with its 4f electrons held in the core, so their levels are left out of the gap. The blank's layer has as many cations as this one. What HSE06 adds to the blank is taken from a blank with eight. No cell was tested for whether bonds still join the silica to the hafnia.", "check_against_measurements": "At this dose the method failed its check. With La, Al and Y, mean shifts from the blank were 0.37 V off, where predicting no shift gives 0.29, though the three came out in the measured order. From the stack with no layer, which wasn't the check's zero, they were 0.20 V off. The measured values were interpolated or scaled from other doses, and the other elements and quantities are unchecked at this one. No measured shift was compared for Pm.", "limits": "There is no silicon channel, gate metal or fixed charge, and the layer was put at the interface by hand. The potentials have no explicit long-range electrostatics. PET-MAD's energies favour large dipoles more than r²SCAN's do, so it probably exaggerates differences between layers. The slab's free faces can set its gap. The melt's height is fixed by an assumed volume for each oxide, which the added thickness mostly repeats.", "note": "This is one small glass. Its step scatters from glass to glass by 0.6 to 1.2 V, depending on the layer, so only the mean of many is a prediction. A state's shares are as our DFT code divides it among the atoms, and another division would give other shares.", "caution": "Some of these results are doubtful; see the notes after them.", "zero_of_the_shifts": "The blank only adds HfO₂ to HfO₂, which should shift nothing, yet its vacuum step lies 0.41 ± 0.05 V from that of the stack with no layer, for an unknown cause. So the zero of these shifts is unsure by about that much, and those from the blank were mostly more negative than the measured ones.", "threshold_shift_of_all_cells_V": {"mean": -0.833, "standard_error": 0.078, "cells": 128, "mean_from_the_stack_with_no_layer": -0.423}, "r2SCAN": {"vacuum_step_hafnia_less_silica_eV": -0.278, "slab_gap_eV": 3.964, "highest_filled_state_shares": {"Si": 0.0, "O": 0.95, "Hf": 0.04, "Pm": 0.0}, "lowest_empty_state_shares": {"Si": 0.05, "O": 0.6, "Hf": 0.02, "Pm": 0.33}, "threshold_shift_V": -1.475, "largest_force_left_eV_per_angstrom": 0.141, "dopants": {"Pm": {"effective_coordination_number": 5.41, "oxygen_bond_angstrom": 2.362, "share_of_its_oxygens_on_Si": 0.55, "share_of_its_oxygens_on_Hf": 0.38}}, "Si_O_Si_bridges": 38, "oxygens_on_one_Si": 20, "O_O_bonds": 0}, "structure_from_the_learned_potentials": {"cell_angstrom": [10.5, 10.5, 31.0], "elements": "Si O O O O O O O O O Si O Si O O Si Si Si O O O O Si O O O O O Si O O Si O O O Si Si O O O O O O O O Si O Si O O Si Si Si O Si Si Si Si O O Si O O Si O O O Si O O Si O O O Hf Hf Hf O O Hf Hf O O O O Hf O O O Hf O O Hf O O O Hf O O Hf Hf Hf O Hf O O O O Hf O Hf O O O Hf Hf O O O O Hf O Hf O Hf O O O O Hf O O O O O O O Hf O O O O Hf Hf Pm O O O O Pm O Pm O O Pm O O Pm O Pm O O O O Pm Pm Pm O Pm Pm O O O Pm", "tags": "101111111000101100001001001001001111110001001000101111111000110011000111211211111111222211121212121221211221222221112122212122121222112111211222111111111111111111111111111111", "positions_angstrom": [[3.361, 1.631, 13.457], [1.604, 3.578, 8.692], [8.721, 1.563, 10.02], [0.826, 3.539, 11.462], [7.841, 2.642, 12.503], [8.076, 9.579, 9.775], [7.548, 8.228, 12.098], [4.706, 5.56, 10.936], [7.245, 7.359, 15.506], [5.848, 6.997, 9.054], [1.526, 3.075, 7.158], [8.261, 9.441, 5.427], [8.402, 1.415, 11.621], [1.726, 1.472, 7.093], [10.368, 6.445, 11.623], [1.395, 6.861, 10.997], [8.939, 3.014, 6.073], [4.393, 4.19, 7.1], [9.164, 0.213, 7.55], [5.529, 4.785, 6.042], [5.51, 9.278, 10.626], [5.599, 0.946, 6.256], [9.341, 0.075, 5.933], [9.874, 1.243, 12.357], [7.541, 5.536, 7.612], [2.897, 3.779, 6.495], [2.944, 9.866, 10.233], [0.413, 10.182, 5.671], [8.28, 0.438, 8.871], [2.478, 7.115, 12.128], [4.138, 5.215, 8.333], [7.196, 8.347, 6.059], [1.876, 5.588, 10.141], [8.229, 5.032, 11.672], [0.617, 0.168, 10.317], [7.092, 9.364, 11.08], [1.485, 9.514, 9.549], [4.153, 2.93, 12.918], [1.435, 9.415, 7.911], [3.192, 10.084, 6.023], [8.231, 4.339, 5.37], [7.293, 0.278, 11.893], [5.116, 2.912, 7.796], [6.744, 0.899, 8.586], [8.433, 6.844, 9.753], [7.1, 5.345, 6.052], [7.702, 2.66, 7.097], [7.386, 6.855, 8.555], [3.64, 7.669, 9.421], [7.171, 6.848, 5.372], [0.961, 4.23, 10.02], [4.482, 6.257, 9.508], [0.677, 0.349, 11.948], [2.096, 0.974, 12.526], [4.275, 9.178, 9.586], [9.191, 5.739, 10.63], [7.353, 5.75, 15.19], [1.708, 10.411, 6.654], [7.702, 8.119, 7.589], [9.097, 1.572, 5.282], [3.119, 2.687, 16.195], [3.061, 4.323, 15.994], [4.488, 10.1, 8.252], [6.295, 1.896, 7.394], [0.96, 8.087, 10.046], [0.495, 9.426, 12.701], [5.653, 8.899, 6.077], [4.717, 10.113, 6.642], [10.487, 3.394, 6.584], [10.085, 8.107, 15.78], [1.184, 7.765, 15.826], [10.346, 9.559, 18.242], [4.637, 6.006, 25.718], [9.099, 7.837, 20.031], [5.048, 6.041, 20.34], [6.076, 9.509, 24.192], [10.288, 2.482, 20.471], [3.767, 4.612, 19.574], [1.708, 7.031, 17.176], [7.639, 0.805, 21.566], [2.484, 7.747, 21.614], [3.676, 0.344, 19.674], [6.365, 2.572, 21.957], [3.636, 5.96, 21.816], [2.195, 6.008, 25.667], [0.825, 2.508, 24.186], [9.888, 9.508, 25.718], [4.961, 0.759, 23.9], [1.082, 6.068, 22.05], [8.251, 4.163, 18.343], [1.143, 7.797, 20.059], [10.21, 7.758, 23.904], [5.13, 9.434, 20.217], [4.962, 7.757, 23.905], [4.86, 9.155, 17.905], [10.211, 4.259, 23.902], [10.275, 9.618, 20.374], [2.195, 2.508, 25.66], [3.806, 7.676, 19.924], [8.741, 4.256, 25.295], [6.078, 2.508, 24.196], [7.598, 4.217, 21.659], [9.888, 6.007, 25.718], [7.686, 7.819, 21.608], [3.66, 9.468, 21.749], [4.961, 4.256, 23.904], [2.237, 0.755, 23.704], [9.099, 0.835, 20.046], [0.826, 6.009, 24.192], [2.195, 9.511, 25.665], [3.489, 4.255, 25.292], [7.446, 2.51, 25.674], [7.489, 4.253, 23.711], [1.106, 0.792, 20.07], [2.561, 4.208, 21.544], [10.23, 6.101, 20.485], [7.489, 0.763, 23.711], [1.139, 2.528, 22.041], [7.488, 7.757, 23.71], [4.636, 9.507, 25.716], [3.489, 0.756, 25.29], [9.089, 4.256, 20.257], [6.075, 6.006, 24.194], [6.612, 4.587, 19.731], [3.49, 7.756, 25.293], [7.446, 9.511, 25.665], [6.301, 9.447, 22.024], [2.239, 4.259, 23.706], [1.103, 9.508, 22.012], [8.74, 7.757, 25.294], [9.889, 2.506, 25.715], [10.21, 0.757, 23.9], [8.795, 6.085, 21.878], [1.1, 4.339, 20.136], [4.636, 2.505, 25.718], [3.594, 2.5, 21.309], [8.869, 2.489, 21.916], [2.564, 0.738, 21.493], [7.446, 6.009, 25.667], [6.348, 0.554, 20.009], [6.267, 5.939, 22.021], [2.238, 7.757, 23.71], [0.826, 9.508, 24.19], [8.742, 0.757, 25.294], [3.475, 5.632, 13.998], [7.396, 0.036, 15.985], [4.295, 0.36, 13.871], [8.761, 5.582, 14.35], [9.333, 2.489, 15.307], [1.584, 4.754, 17.902], [1.962, 2.352, 17.299], [8.784, 7.882, 17.651], [6.142, 5.033, 14.321], [2.504, 2.057, 14.8], [6.923, 2.157, 15.662], [4.279, 7.601, 14.453], [7.541, 5.009, 16.638], [2.539, 9.097, 18.237], [6.392, 7.691, 19.999], [5.58, 9.165, 15.764], [8.811, 9.552, 21.819], [10.0, 2.995, 18.315], [9.776, 5.829, 18.355], [4.586, 2.179, 16.657], [6.073, 4.171, 12.057], [9.261, 7.79, 13.528], [10.291, 1.218, 16.962], [7.228, 2.536, 17.895], [2.795, 9.031, 13.408], [5.065, 2.386, 19.269], [2.01, 9.195, 15.793], [9.956, 4.758, 9.605], [1.433, 6.869, 14.504], [9.853, 3.697, 13.342]]}, "structure_after_r2SCAN": {"cell_angstrom": [10.5, 10.5, 31.0], "elements": "Si O O O O O O O O O Si O Si O O Si Si Si O O O O Si O O O O O Si O O Si O O O Si Si O O O O O O O O Si O Si O O Si Si Si O Si Si Si Si O O Si O O Si O O O Si O O Si O O O Hf Hf Hf O O Hf Hf O O O O Hf O O O Hf O O Hf O O O Hf O O Hf Hf Hf O Hf O O O O Hf O Hf O O O Hf Hf O O O O Hf O Hf O Hf O O O O Hf O O O O O O O Hf O O O O Hf Hf Pm O O O O Pm O Pm O O Pm O O Pm O Pm O O O O Pm Pm Pm O Pm Pm O O O Pm", "tags": "101111111000101100001001001001001111110001001000101111111000110011000111211211111111222211121212121221211221222221112122212122121222112111211222111111111111111111111111111111", "positions_angstrom": [[3.366, 1.802, 13.294], [1.604, 3.578, 8.692], [8.679, 1.577, 10.006], [0.794, 3.69, 11.443], [7.671, 2.663, 12.424], [8.068, 9.575, 9.743], [7.522, 8.149, 11.98], [4.568, 5.649, 10.94], [7.119, 7.738, 15.136], [5.848, 6.997, 9.054], [1.526, 3.075, 7.158], [8.261, 9.441, 5.427], [8.34, 1.456, 11.607], [1.726, 1.472, 7.093], [10.338, 6.472, 11.538], [1.336, 6.953, 10.879], [8.939, 3.014, 6.073], [4.393, 4.19, 7.1], [9.164, 0.213, 7.55], [5.529, 4.785, 6.042], [5.492, 9.327, 10.617], [5.599, 0.946, 6.256], [9.341, 0.075, 5.933], [9.856, 1.458, 12.284], [7.541, 5.536, 7.612], [2.897, 3.779, 6.495], [2.913, 9.868, 10.251], [0.413, 10.182, 5.671], [8.28, 0.438, 8.871], [2.464, 7.317, 11.924], [4.138, 5.215, 8.333], [7.196, 8.347, 6.059], [1.838, 5.689, 10.024], [8.215, 4.929, 11.462], [0.628, 0.349, 10.191], [7.09, 9.342, 11.048], [1.446, 9.599, 9.533], [4.264, 2.974, 12.666], [1.435, 9.415, 7.911], [3.192, 10.084, 6.023], [8.231, 4.339, 5.37], [7.378, 0.207, 11.923], [5.116, 2.912, 7.796], [6.744, 0.899, 8.586], [8.462, 6.888, 9.708], [7.1, 5.345, 6.052], [7.702, 2.66, 7.097], [7.386, 6.855, 8.555], [3.626, 7.712, 9.322], [7.171, 6.848, 5.372], [0.956, 4.3, 9.975], [4.443, 6.3, 9.483], [0.646, 0.568, 11.825], [2.102, 1.122, 12.378], [4.255, 9.203, 9.586], [9.195, 5.738, 10.526], [7.16, 6.146, 14.73], [1.708, 10.411, 6.654], [7.702, 8.119, 7.589], [9.097, 1.572, 5.282], [3.044, 3.261, 15.856], [2.893, 4.854, 15.516], [4.488, 10.1, 8.252], [6.295, 1.896, 7.394], [0.829, 8.199, 10.002], [0.435, 9.624, 12.517], [5.653, 8.899, 6.077], [4.717, 10.113, 6.642], [10.487, 3.394, 6.584], [9.97, 8.532, 15.383], [1.058, 8.162, 15.472], [10.21, 10.301, 17.671], [4.283, 6.775, 25.124], [8.742, 8.673, 19.394], [4.71, 6.776, 19.762], [5.722, 10.278, 23.597], [9.954, 3.262, 19.954], [3.426, 5.316, 19.004], [1.538, 7.522, 16.876], [7.312, 1.546, 20.967], [2.147, 8.482, 21.047], [3.332, 1.076, 19.09], [6.004, 3.34, 21.289], [3.308, 6.703, 21.253], [1.841, 6.777, 25.072], [0.471, 3.278, 23.592], [9.534, 10.277, 25.123], [4.607, 1.528, 23.306], [0.729, 6.85, 21.459], [7.989, 4.903, 17.84], [0.804, 8.591, 19.504], [9.856, 8.528, 23.309], [4.782, 10.181, 19.613], [4.608, 8.526, 23.31], [4.511, 9.788, 17.399], [9.857, 5.028, 23.308], [9.965, 10.381, 19.819], [1.841, 3.278, 25.065], [3.442, 8.389, 19.366], [8.388, 5.026, 24.7], [5.725, 3.277, 23.602], [7.255, 4.992, 21.075], [9.534, 6.777, 25.123], [7.341, 8.603, 21.004], [3.316, 10.209, 21.171], [4.607, 5.026, 23.309], [1.883, 1.525, 23.11], [8.798, 1.588, 19.457], [0.472, 6.778, 23.597], [1.841, 10.281, 25.07], [3.135, 5.025, 24.698], [7.092, 3.28, 25.079], [7.135, 5.023, 23.116], [0.77, 1.6, 19.463], [2.231, 4.967, 20.979], [9.881, 6.906, 19.842], [7.135, 1.533, 23.116], [0.809, 3.302, 21.472], [7.134, 8.527, 23.116], [4.282, 10.276, 25.121], [3.135, 1.526, 24.695], [8.792, 5.016, 19.757], [5.722, 6.776, 23.599], [6.285, 5.357, 19.162], [3.136, 8.526, 24.699], [7.092, 10.281, 25.07], [5.963, 10.209, 21.437], [1.885, 5.029, 23.111], [0.766, 10.305, 21.427], [8.386, 8.527, 24.699], [9.536, 3.276, 25.12], [9.856, 1.527, 23.305], [8.454, 6.897, 21.244], [0.778, 5.136, 19.593], [4.283, 3.275, 25.124], [3.258, 3.242, 20.751], [8.51, 3.228, 21.365], [2.235, 1.479, 20.885], [7.092, 6.778, 25.072], [6.017, 1.26, 19.425], [5.922, 6.692, 21.442], [1.884, 8.527, 23.115], [0.472, 10.277, 23.596], [8.388, 1.527, 24.7], [3.513, 6.014, 13.595], [7.261, 0.184, 16.018], [4.218, 0.497, 13.788], [8.622, 5.856, 14.017], [9.086, 2.78, 15.082], [1.368, 5.308, 17.443], [1.869, 3.007, 16.963], [8.504, 8.846, 17.039], [5.956, 5.526, 13.764], [2.514, 2.41, 14.551], [6.845, 2.393, 15.706], [4.194, 7.952, 14.184], [7.105, 5.236, 16.066], [2.246, 9.649, 17.74], [6.027, 8.42, 19.43], [5.367, 9.51, 15.391], [8.488, 10.319, 21.253], [9.821, 3.815, 17.809], [9.341, 6.58, 17.782], [4.514, 2.846, 16.384], [6.023, 4.251, 11.907], [9.349, 7.944, 13.27], [10.309, 1.909, 16.787], [7.085, 3.126, 17.72], [2.686, 9.26, 13.16], [4.798, 3.137, 18.896], [1.912, 9.569, 15.382], [9.976, 4.807, 9.473], [1.32, 7.237, 14.179], [9.603, 3.869, 13.148]]}, "notes_on_the_results": {"known_limit": "Where our DFT code holds a lanthanide's 4f shell in the core, it uses pslibrary's PAW files with an added f projector. That projector was set by agreement with VASP, so a repeat in VASP isn't wholly independent. "}, "run_times": ["melt and quench of 2 cells with the learned potential PET-MAD, 64 runs (174 atoms): 4,081 to 6,000 s each on 4 vCPUs (AMD EPYC).", "r²SCAN relaxation in our DFT code, 128 runs (174 atoms): 169 to 997 s each on 16 vCPUs (AMD EPYC, Intel Xeon).", "HSE06 single point in our DFT code, 4 runs (174 atoms): 548 to 1,548 s each on 16 vCPUs (AMD EPYC, Intel Xeon)."]}